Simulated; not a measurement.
{"formula": "RbCuGa2Br8", "space_group": "P-3", "property": "spin–orbit splittings at the band edges", "method": {"name": "r²SCAN with spin–orbit coupling", "program": "dft", "known_error": "In our tests on 11 semiconductors with no atom heavier than tellurium, r²SCAN's split-off energies were typically 5% under the measured ones (in Carrier and Wei, arXiv:cond-mat/0403409), while its gaps are usually too narrow, and its spin splittings have had only one test against measurement (Sakano et al., arXiv:1205.3005)."}, "notes": ["The bands, and so the gap, were made self-consistent with spin–orbit coupling, with no atom moved.", "The crystal has an inversion, which with time reversal keeps every level twofold, so no band's spins are split.", "The remaining notes are on the crystal's structure and ground state.", "r²SCAN binds monovalent Cu in halides too weakly against divalent Cu and the metal, by 0.3 to 0.5 eV for each Cu atom in our tests against measurement. So it makes the real CuCl, CuBr and CuI unstable, and halides with less Cu too stable.", "r²SCAN+rVV10 puts Cu's and Ag's filled d levels too high, so such a compound's gap is typically 1 to 2 eV too narrow, and can close."], "structure": {"cell": {"a": 6.591, "c": 9.33}, "sites": [["Rb", "1a", 0, 0, 0], ["Cu", "1b", 0, 0, 0.5], ["Ga", "2d", "1/3", "2/3", 0.2559], ["Br", "2d", "1/3", "2/3", 0.0053], ["Br", "6g", -0.0024, 0.3223, 0.3318]], "relaxed_in": "r²SCAN+rVV10", "starting_structure": "a calculated one from the Alexandria database"}, "values": {"r²SCAN_gap_without_the_coupling_eV": 1.82, "r²SCAN_gap_with_the_coupling_eV": 1.8, "valence_top_at": "Γ", "conduction_bottom_at": "Γ", "valence_spin_splitting_meV": 0, "valence_spin_splitting_coefficient_α_eV_Å": 0, "conduction_spin_splitting_meV": 0, "conduction_spin_splitting_coefficient_α_eV_Å": 0}, "ground_state": {"method": "r²SCAN+rVV10", "program": "dft", "energy_above_hull_meV_per_atom": 23, "magnetic_order": "none"}, "notes_on_the_results": {"notes": ["Without the coupling, neither edge is a threefold level that lies clear of the other bands, so no split-off energy is given."]}, "run_times": {"this_property": ["r²SCAN single point, 2 runs (12 atoms): 15 s (24 k-points) and 29 s (150 k-points) on 4 vCPUs (Intel Xeon).", "r²SCAN single point with band energies, 2 runs (12 atoms, 24 k-points): 9 s (bands at 10 k-points) and 23 s (bands at 38 k-points) on 4 vCPUs (Intel Xeon).", "r²SCAN+SOC single point with band energies (12 atoms, 24 k-points, with a search for the band edges over many further k-points): 18 s on 16 vCPUs (Intel Xeon).", "Together these used 9.9 vCPU-minutes."]}}